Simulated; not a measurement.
{"formula": "ScGaO3", "space_group": "P6_3cm", "property": "lattice thermal conductivity", "of": {"temperature_K": 600}, "method": {"name": "the phonons' Boltzmann equation with three-phonon, four-phonon and isotope scattering, and wave-like tunnelling between branches, on forces from r²SCAN", "program": "Our DFT code, phono3py 4.13 and FourPhonon 1.3, with our own scripts for the force constants", "known_error": "In our test of r²SCAN near 300 K on 7 crystals with such strongly damped phonons, it was typically a factor of 1.4 from the measured value, and mostly too low."}, "notes": ["The crystal is taken as perfectly ordered, and any mixing of its elements on one kind of site, as in a solid solution, would usually lower the conductivity, and greatly if their masses differ widely.", "The conductivity is a mean over directions, for the perfect lattice as it is at 0 K, whether or not that survives to this temperature.", "The force constants were fitted to the forces in 48 randomly displaced supercells, with Born charges found by perturbation theory in our DFT code with r²SCAN.", "The strongest bonds set the cubic forces' share, which says little of a loosely held atom.", "The carriers' medians are weighted by the heat that each mode carries, and that of the free path needn't be the product of the other two. These medians follow whichever modes still carry the heat, so more scattering can raise them.", "Branches are counted from the lowest at each wavevector.", "The phonons' mesh has 147 wavevectors, and a listed mode's share of the heat is that of all its equivalent wavevectors together. The modes nearest Γ also stand for the longer waves that the mesh misses, so their shares, and those of the lowest frequencies, depend on the mesh.", "Tunnelling between branches is in the conductivity, and is left out of the shares of the heat and of the medians.", "The grains' walls are taken to scatter every phonon.", "An element's sites are numbered in the order in which the structure lists them.", "Wavevectors q are in the reciprocal axes of the conventional cell.", "The remaining notes are on the crystal's structure and ground state.", "The gap in r²SCAN is typically 20 to 30% too narrow, by our tests."], "caution": "Some of these results are doubtful; see the notes after them.", "structure": {"cell": {"a": 5.719, "c": 11.507}, "sites": [["Sc", "2a", 0, 0, 0], ["Sc", "4b", "1/3", "2/3", 0.0386], ["Ga", "6c", 0.3339, 0, 0.2731], ["O", "2a", 0, 0, 0.2988], ["O", "4b", "1/3", "2/3", 0.2519], ["O", "6c", 0.306, 0, 0.106], ["O", "6c", 0.3611, 0, 0.438]], "relaxed_in": "r²SCAN", "starting_structure": "a calculated one from the Materials Project"}, "values": {"conductivity_W_per_m_K": 6.4, "conductivity_by_axis_W_per_m_K": {"a": 6.3, "b": 6.3, "c": 6.5}, "isotopically_pure_conductivity_W_per_m_K": 6.5, "conductivity_in_100_nm_grains_W_per_m_K": 4.8, "frequency_below_which_heat_is_carried_in_100_nm_grains_cm-1": {"50%": 97, "90%": 250}, "percent_of_heat_by_the_lowest_three_branches_in_100_nm_grains": 57, "lattice_thermal_diffusivity_mm2_per_s": 1.8, "isochoric_heat_capacity_MJ_per_m3_K": 3.52, "heat_carriers": {"median_free_path_nm": 25, "median_speed_km_per_s": 4.1, "median_lifetime_ps": 5.6, "percent_of_heat_capacity_that_carries_half_the_heat": 0.62}, "frequency_below_which_heat_is_carried_cm-1": {"50%": 78, "90%": 202}, "percent_of_heat_by_frequency_cm-1": {"0 to 50": 23, "50 to 100": 38, "100 to 150": 22, "150 to 200": 7, "200 to 250": 3, "250 to 300": 3, "over 300": 4}, "percent_of_heat_by_branch": {"1": 26, "2": 26, "3": 15, "4": 7, "5": 9, "6": 1, "7 to 90": 16}, "modes_that_carry_the_most_heat": [{"branch": 3, "at": "q = (1/7, 0, 0)", "equivalent_wavevectors": 6, "frequency_cm-1": 73, "speed_km_per_s": 7.3, "lifetime_ps": 9.5, "percent_of_heat": 8.7}, {"branch": 2, "at": "q = (1/7, 0, 0)", "equivalent_wavevectors": 6, "frequency_cm-1": 46, "speed_km_per_s": 4.7, "lifetime_ps": 22, "percent_of_heat": 8.0}, {"branch": 2, "at": "q = (1/7, 0, 1/3)", "equivalent_wavevectors": 12, "frequency_cm-1": 59, "speed_km_per_s": 4.3, "lifetime_ps": 13, "percent_of_heat": 7.8}, {"branch": 1, "at": "q = (1/7, 0, 0)", "equivalent_wavevectors": 6, "frequency_cm-1": 38, "speed_km_per_s": 4.0, "lifetime_ps": 26, "percent_of_heat": 7.3}, {"branch": 5, "at": "q = (1/7, 0, 1/3)", "equivalent_wavevectors": 12, "frequency_cm-1": 110, "speed_km_per_s": 7.5, "lifetime_ps": 3.3, "percent_of_heat": 5.9}, {"branch": 2, "at": "q = (0, 0, 1/3)", "equivalent_wavevectors": 2, "frequency_cm-1": 46, "speed_km_per_s": 4.6, "lifetime_ps": 26, "percent_of_heat": 3.9}, {"branch": 1, "at": "q = (0, 0, 1/3)", "equivalent_wavevectors": 2, "frequency_cm-1": 46, "speed_km_per_s": 4.6, "lifetime_ps": 26, "percent_of_heat": 3.9}, {"branch": 1, "at": "q = (1/7, 0, 1/3)", "equivalent_wavevectors": 12, "frequency_cm-1": 56, "speed_km_per_s": 4.1, "lifetime_ps": 6.3, "percent_of_heat": 3.4}], "heat_capacity_weighted_anharmonic_linewidth_percent_of_frequency": 4.0, "cubic_forces_at_classical_thermal_displacements_percent_of_harmonic": 21, "four_phonon_percent_of_heat_carrying_phonons_scattering": 7, "tunnelling_percent_of_conductivity": 17}, "ground_state": {"method": "r²SCAN", "program": "our DFT code", "energy_above_hull_meV_per_atom": 0, "magnetic_order": "none"}, "notes_on_the_results": {"notes": ["The conductivity would be 6% higher without four-phonon scattering, and unchanged in the relaxation-time approximation.", "Our own correction for the longest sound waves, which phono3py's mesh samples poorly, gives 17% of the conductivity.", "Tunnelling isn't calculated again for the mean values without four-phonon scattering, with one isotope of each element and in grains, but is held at 1.1 W/(m K).", "By the fitted force constants, the lowest optical mode at Γ is 115 cm⁻¹, moving the atoms mostly perpendicular to c, with 75% of its kinetic energy on Ga and 16% on O; and the lowest mode of the waves that double the cell, at A, is 68 cm⁻¹, moving the atoms mostly perpendicular to c, with 46% of its kinetic energy on Ga, 27% on Sc (18% on Sc2) and 26% on O.", "At 600 K its phonons are strongly damped. Heat then also shifts their frequencies, which is left out, and can change the value by a third or more.", "A separate calculation of its harmonic spectrum, by frozen waves, found no imaginary mode at its own wavevectors.", "The remaining notes are on the crystal's structure and ground state.", "Only estimates put some other structures of this formula higher, so one may still be lower. They rest partly on a stored DFT result in VASP's r²SCAN, shifted by a fit to the scale of our DFT code's r²SCAN, and partly on a structure that a learned potential relaxed, and DFT didn't."]}, "run_times": {"this_property": ["Drawing of randomly displaced supercells: 2 s on 4 vCPUs (Intel Xeon).", "Our DFT code, r²SCAN single point, 52 runs: from 16 s (90 atoms, 3 k-points) to 4.1 min (150 atoms, 6 k-points) on 4 vCPUs, summing to 68 min.", "Our DFT code, r²SCAN DFPT permittivity and Born charges with their ground state (30 atoms, 32 k-points, further k-points of its own for the field's response): 2.4 min on 4 vCPUs (Intel Xeon Platinum 8488C).", "phono3py and FourPhonon, phonon Boltzmann transport with three-phonon scattering and randomly sampled four-phonon processes, after a fit of force constants to given forces (30 atoms, 147 three-phonon q-points): 4.8 min on 16 vCPUs (AMD EPYC).", "Together these used 6.0 vCPU-hours."]}}